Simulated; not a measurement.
{"formula": "Y2Ir2Ga", "space_group": "C2/c", "property": "Bader charges", "method": {"name": "r²SCAN, with Bader's analysis of the density", "program": "our DFT code", "known_error": "In our tests on over 100 crystals, our DFT code's and VASP's mean charges of an element differed by 0.01 e in the median, and by about 0.3 e at most, in perchlorates, where our DFT code's match a calculation with all the electrons."}, "notes": ["A Bader charge is not an oxidation state: in a salt it's usually smaller, and in an alloy it also counts how the atoms share the space.", "Our own script averages the atoms' charges, and gives any maximum of the density on a bond between two like atoms of a non-metal or metalloid to those atoms.", "Electrons between the atoms, as in an electride, count as an atom's unless the density has a maximum there.", "The values leave out spin–orbit coupling."], "structure": {"cell": {"a": 10.004, "b": 5.429, "c": 7.692, "beta": 104.06}, "sites": [["Y", "8f", 0.1452, 0.151, 0.1478], ["Ir", "8f", 0.1353, 0.3541, 0.5084], ["Ga", "4e", 0, 0.6305, 0.25]], "relaxed_in": "r²SCAN", "starting_structure": "a calculated one from the Alexandria database"}, "values": {"mean_charges_e": {"Y": 1.69, "Ir": -1.69, "Ga": -0.01}, "mean_basin_volumes_Å3": {"Y": 15.4, "Ir": 26.4, "Ga": 17.8}}, "ground_state": {"method": "r²SCAN", "program": "our DFT code", "energy_above_hull_meV_per_atom": 0, "magnetic_order": "none"}, "run_times": {"this_property": ["Our DFT code, r²SCAN single point with Bader charges (10 atoms, 480 k-points): 16 s on 16 vCPUs (AMD EPYC)."]}}